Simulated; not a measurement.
{"formula": "AgTa(PO4)2", "space_group": "C2/m", "property": "electronic permittivity and Born charges", "method": {"name": "HSE06 perturbation theory, with the ions held, on the structure from r²SCAN", "program": "dft", "known_error": "In our tests of HSE06 on 19 crystals without moments, the electronic permittivity was typically 2% from the measured one, and at worst 35% too low."}, "notes": ["The indices and the reflectance, at normal incidence, hold well below the gap and above the vibrations, and the polarisability is by Clausius and Mossotti's relation. A single permittivity is a mean over directions, and the single index and the reflectance follow from the mean electronic permittivity. The principal indices are listed lowest first, and the birefringence is their spread.", "Tensors have x along a and y in the plane of a and b, and a Born tensor is that of the atom at its site's listed position, with a row for each direction of the field. An element's sites are numbered in the structure's order.", "The structure's stability wasn't tested in HSE06.", "The values leave out spin–orbit coupling.", "The remaining notes are on the crystal's structure and ground state.", "r²SCAN puts Cu's and Ag's filled d levels too high, so such a compound's gap is typically 0.8 to 1.5 eV too narrow, and can close.", "With spin–orbit coupling a gap in r²SCAN is usually too narrow, so it needn't be nearer the real one than the gap without."], "structure": {"cell": {"a": 8.653, "b": 5.262, "c": 8.106, "beta": 99.32}, "sites": [["Ag", "2a", 0, 0, 0], ["Ta", "2c", 0, 0, 0.5], ["P", "4i", 0.3159, 0, 0.2907], ["O", "4i", 0.1984, 0, 0.417], ["O", "4i", 0.239, 0, 0.1135], ["O", "8j", 0.0778, 0.2643, 0.6653]], "relaxed_in": "r²SCAN", "starting_structure": "a calculated one from the Alexandria database"}, "values": {"electronic_permittivity": 2.86, "refractive_index": 1.69, "principal_refractive_indices": [1.65, 1.692, 1.733], "birefringence": 0.083, "reflectance_below_the_gap": 0.066, "electronic_polarisability_Å3_per_formula_unit": 16.7, "electronic_permittivity_tensor": [[2.98, 0, 0.08], [0, 2.86, 0], [0.08, 0, 2.75]], "born_charges_e": [{"site": "Ag", "mean": 1.12, "tensor": [[1.42, 0, 0.22], [0, 0.63, 0], [0.47, 0, 1.33]]}, {"site": "Ta", "mean": 6.58, "tensor": [[7.24, 0, 1.19], [0, 7.2, 0], [-0.72, 0, 5.31]]}, {"site": "P", "mean": 4.43, "tensor": [[4.68, 0, -0.13], [0, 4.76, 0], [0.46, 0, 3.86]]}, {"site": "O1", "mean": -2.23, "tensor": [[-4.01, 0, 1.42], [0, -1.13, 0], [1.12, 0, -1.54]]}, {"site": "O2", "mean": -1.54, "tensor": [[-1.49, 0, -0.47], [0, -1.04, 0], [-0.58, 0, -2.08]]}, {"site": "O3", "mean": -2.26, "tensor": [[-1.75, -1.23, -0.76], [-1.09, -3.25, -1.32], [-0.44, -0.89, -1.78]]}]}, "ground_state": {"method": "r²SCAN", "program": "dft", "energy_above_hull_meV_per_atom": 13, "magnetic_order": "none"}, "run_times": {"this_property": ["HSE06 single point (12 atoms, 24 k-points): 10 s on 16 vCPUs (AMD EPYC).", "HSE06 DFPT permittivity and Born charges with their ground state (12 atoms, 24 k-points, further k-points of its own for the field's response): 43 s on 16 vCPUs (AMD EPYC).", "Together these used 14 vCPU-minutes."]}}